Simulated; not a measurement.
{"formula": "Sc3Hf", "space_group": "Pmm2", "property": "magnetic ground state among collinear orders", "method": {"name": "r²SCAN", "program": "dft", "known_error": "On metals with no moment on V to Ni or in an f shell in our tests, it told rightly whether a magnet has a net moment or is an antiferromagnet in 4 of 7, gave moments to 7 of 18 that have no magnetic order, and made weak magnets' moments several times too large. Its competing phases and elements may have used any of our builds. Put on one zero, their energies agreed within 0.13 meV per atom in nine of ten, but about one magnetic run in fifty ended in another state."}, "notes": ["The moments are spins alone, and a site's is that within a sphere whose radius is about 0.4 of its atom's shortest bond.", "A label such as Sc1 counts that element's sites, in the structure's order.", "The values with spin–orbit coupling rest on a further run, with no atom moved and the spins started along c. All the others leave it out.", "r²SCAN can give a metal moments that are too large, or that the real one lacks, and can choose the wrong order."], "caution": "Some of these results are doubtful; see the notes after them.", "structure": {"cell": {"a": 3.258, "b": 5.161, "c": 5.692}, "sites": [["Sc", "1a", 0, 0, 0], ["Sc", "1b", 0, 0.5, 0.3337], ["Sc", "1c", 0.5, 0, 0.511], ["Hf", "1d", 0.5, 0.5, 0.8377]], "relaxed_in": "r²SCAN", "starting_structure": "a calculated one from the Alexandria database"}, "values": {"magnetic_order": "antiferromagnetic", "kind_of_order_is_decided_in_this_method": true, "net_moment_μB_per_formula_unit": 0.0, "site_moments_μB": {"Sc1": [0.14, -0.14], "Sc3": [0.3, -0.3]}, "with_spin_orbit": {"sizes_of_spin_moments_μB": {"Sc": {"from": 0.0, "to": 0.29}}}, "without_it_on_the_same_k_points": {"sizes_of_spin_moments_μB": {"Sc": {"from": 0.0, "to": 0.3}}}, "list_of_orders": [{"order": "the ground state's order (spins opposed in all of the Sc3–Sc3 pairs at 5.16 Å)", "energy_meV_per_magnetic_atom": -7.2}, {"order": "spins opposed in none of the Sc1–Sc3 pairs at 3.23 Å, all of the Sc1–Sc1 pairs at 5.16 Å and all of the Sc3–Sc3 pairs at 5.16 Å", "energy_meV_per_magnetic_atom": -3.3}, {"order": "parallel spins", "energy_meV_per_magnetic_atom": 0}]}, "ground_state": {"method": "r²SCAN", "program": "dft", "energy_above_hull_meV_per_atom": 44}, "notes_on_the_results": {"notes": ["By their coarse meshes of k-points, the list's energies can be several meV off.", "Another structure of this formula, one from Alexandria in space group Imm2, lies 6 meV per atom below the crystal.", "Spins are parallel out to 3.26 Å, and opposed in all of the Sc3–Sc3 pairs at 5.16 Å and in all at 5.69 Å. The spins form alternating (011) layers, 3.8 Å apart.", "This is the lowest state found from 19 collinear starts. The list's distances and energies, per magnetic atom, are from rougher runs with fewer k-points, on the structure relaxed from parallel spins. With the full k-points, and relaxed only where that promised a gain, this state lies 9.4 meV per magnetic atom below parallel spins. Relaxing this order promised next to no gain, so its structure is the one to which the parallel start relaxed. The list leaves out further states, from +3.0 up. The atoms that count as magnetic here are 1/3 of the Sc."]}}